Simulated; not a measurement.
{"formula": "Rb2ThF6", "space_group": "P-62m", "property": "point defect", "of": {"defect": "interstitial F"}, "method": {"name": "HSE06 supercell at one k-point, with the atoms held where r²SCAN left them after a search in PBEsol, and corrected for its size", "program": "VASP 6.6.1, with our DFT code for the band gap and the permittivities, and pydefect 0.10.1 for the correction"}, "notes": ["Charges from +1 to −1 were calculated, in a supercell of 54 atoms whose images lie 10.3 Å apart. There, at one mean-value k-point, away from Γ, VASP relaxed nine defect structures with PBEsol, and then, with r²SCAN, the best at each charge that the defect held. A relaxation stops, often at its first step in the second functional, once it is predicted to gain under 4 meV more in the first or 8 meV in the second, and that gain is counted. One that runs out of steps may have up to 50 meV left. The size correction (after Kumagai and Oba) uses a static permittivity of 5.9 to 11.5 by axis.", "Each charge's spin was chosen at a k-point that splits degenerate levels, and in PBEsol unless another came close there, so a higher one may be the true one. Only its likeliest places were calculated, so a lower one may have been missed. Only the nearest neighbours are listed, so longer bonds may be left out.", "The remaining notes are on the crystal's structure and ground state.", "The gap of a halide in r²SCAN is typically 25 to 35% too narrow, by our tests."], "caution": "Some of these results are doubtful; see the notes after them.", "values": {"host_band_gap_eV": 8.72, "stable_charges": [1, 0, -1], "transition_levels": [{"charges": "+1/0", "above_valence_band_eV": 0.92, "below_conduction_band_eV": 7.81}, {"charges": "0/-1", "above_valence_band_eV": 2.08, "below_conduction_band_eV": 6.64}]}, "structure": {"cell": {"a": 6.854, "c": 3.837}, "sites": [["Rb", "2c", "1/3", "2/3", 0], ["Th", "1b", 0, 0, 0.5], ["F", "3f", 0.2201, 0, 0], ["F", "3g", 0.6657, 0, 0.5]], "relaxed_in": "r²SCAN", "starting_structure": "a measured one from the Crystallography Open Database"}, "ground_state": {"method": "r²SCAN", "program": "our DFT code", "energy_above_hull_meV_per_atom": 0, "magnetic_order": "none"}, "notes_on_the_results": {"notes": ["VASP then ran HSE06 on three of the defect's structures and on the perfect cell, with the atoms held. Those are the states that were stable in r²SCAN or might become so, and the hybrid hasn't tested any other charge. The valence-band top is the perfect cell's highest level, moved by r²SCAN's step from its k-point to the true top, and the gap of 8.7 eV is HSE06's by our DFT code. These values leave out spin–orbit coupling, which narrows the ground state's gap by 0.04 eV.", "As the Fermi level rises through the gap, the defect's charge goes from +1 to 0, then −1. (+1/0) lies 0.92 eV above the valence-band top and 7.81 eV below the conduction-band bottom. (0/−1) lies 2.08 eV above the valence-band top and 6.64 eV below the conduction-band bottom.", "Counting from the valence-band top, the study from r²SCAN's energies, in the same gap, has (+1/0) at 1.16 eV; (0/−1) at 2.18 eV.", "At a charge of −1, it has 1 Th at 2.24 Å, 5 F at 2.40 to 2.64 Å and 3 Rb at 2.82 to 2.86 Å. At a charge of 0, with one unpaired electron and 90% of the atoms' spin on two F, it has 2 F at 1.96 to 2.20 Å. At a charge of +1, it has 2 F at 1.64 to 1.83 Å.", "At a charge of +1, HSE06 leaves a force of 1.6 eV/Å, net of any in the perfect cell, on an atom, so that state might gain up to some tenths of an eV by relaxing.", "Much of the conduction-band bottom lies on Th, whose 5f levels r²SCAN misplaces, so the defect's levels are less sure than usual.", "In the study in r²SCAN, the last hole at a charge of +1 is bound hardly more deeply, if at all, than one that traps itself in the perfect crystal, which gains 1.81 eV with its self-interaction avoided. So it may belong or pass to the host, and that charge may not be stable. HSE06 often makes so wide a gap too narrow, by a few tenths of an eV or, in the widest, by over 2 eV, so levels may lie further from one edge or both than is given, and one just inside the true gap may be missed."], "on_the_method": {"known_error": "This sort of defect wasn't checked systematically, but donors' levels deeper than 0.1 eV were 0.3 eV from measured ones on average, and anion vacancies' 0.5 eV."}}, "run_times": {"this_property": ["Our DFT code, r²SCAN single point (9 atoms, 96 k-points): 7 s on 4 vCPUs (AMD EPYC).", "Our DFT code, HSE06 single point with band energies (9 atoms, 45 k-points, bands at 3 k-points): 20 s on 16 vCPUs (AMD EPYC).", "Our DFT code, r²SCAN single point with band energies (9 atoms, 200 k-points, bands at 4 k-points): 10 s on 4 vCPUs (AMD EPYC).", "Our DFT code, r²SCAN DFPT Γ-point phonons, permittivity and Born charges with their ground state (9 atoms, 96 k-points, further k-points of its own for the field's response): 19 s on 16 vCPUs (AMD EPYC).", "pydefect, finite-size charge corrections, 11 runs: 1 to 2 s each on 4 vCPUs (AMD EPYC), summing to 21 s.", "Its runs, timed or not, include those on the perfect crystal, and the semilocal search for the defect's structures."]}}